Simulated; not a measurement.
{"formula": "Li2In2Se3S", "space_group": "C2", "property": "effective masses", "method": {"name": "r²SCAN+rVV10 without spin–orbit coupling or phonons, as the bare bands' conductivity masses, averaged over each edge's carriers at 300 K", "program": "The DFT code and BoltzTraP2 26.3.1", "known_error": "In our tests against HSE06 with spin–orbit coupling, r²SCAN's mean masses were 8% off for the electrons of 12 semiconductors and 13% off for the holes of nine, which were mostly too light."}, "notes": ["A carrier's mass is the harmonic mean over directions.", "The distance to the next band is the least at one k-point, among the states within 0.1 eV of the edge.", "Spin–orbit coupling on its heavy atoms can change the masses markedly.", "The remaining notes are on the crystal's structure and ground state.", "The gap in r²SCAN+rVV10 is typically 20 to 30% too narrow, by our tests."], "values": {"electron_mass_mₑ": 0.28, "electron_masses_by_direction_mₑ": {"at 22° from [10−1]": 0.26, "along b": 0.27, "at 23° from [101]": 0.3}, "electron_density_of_states_mass_mₑ": 0.26, "effective_density_of_conduction_states_at_300_K_per_cm3": 3.4e+18, "conduction_bottom_at": "Γ", "distance_to_the_next_conduction_band_eV": 1.24, "hole_mass_mₑ": 0.81, "hole_masses_by_direction_mₑ": {"at 17° from a": 0.39, "along b": 1.1, "at 17° from the normal to the ab plane": 4.1}, "hole_density_of_states_mass_mₑ": 1.2, "effective_density_of_valence_states_at_300_K_per_cm3": 3.4e+19, "valence_top_at": "Γ", "distance_to_the_next_valence_band_eV": 0.06}, "structure": {"cell": {"a": 12.918, "b": 5.915, "c": 5.842, "beta": 116.61}, "sites": [["Li", "4c", 0.1182, 0, 0.8547], ["In", "4c", 0.1244, 0.4846, 0.3784], ["Se", "2a", 0, 0.7473, 0], ["Se", "4c", 0.2502, 0.7377, 0.7648], ["S", "2b", 0, 0.2412, 0.5]], "relaxed_in": "r²SCAN+rVV10", "starting_structure": "a calculated one from the Open Quantum Materials Database"}, "ground_state": {"method": "r²SCAN+rVV10", "program": "dft", "energy_above_hull_meV_per_atom": 2, "magnetic_order": "none"}, "run_times": {"this_property": ["r²SCAN+rVV10 single point with band energies, 2 runs (8 atoms, 48 k-points): 19 s (bands at 14 k-points) and 28 s (bands at 72 k-points) on 4 vCPUs (Intel Xeon).", "r²SCAN+rVV10 single point with band energies, 4 runs (8 atoms, 48 k-points): from 10 s (bands at 267 k-points) to 29 s (bands at 284 k-points) on 16 vCPUs, summing to 78 s.", "BoltzTraP2, band interpolation and Boltzmann transport (8 atoms, 4 bands, 609 irreducible k-points): 33 s on 4 vCPUs (AMD EPYC).", "Together these used 26 vCPU-minutes."]}}